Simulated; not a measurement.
{"formula": "Mg15ZnO16", "space_group": "P4/mmm", "property": "relaxed structure and formation energy", "method": {"name": "r²SCAN", "program": "dft", "known_error": "On oxides and halides in our tests, it missed measured formation enthalpies by 0.07 eV per atom and volumes by 1% on average. Its competing phases and elements may have used any of our builds. Put on one zero, their energies agreed within 0.13 meV per atom in nine of ten, but about one magnetic run in fifty ended in another state."}, "notes": ["A learned potential took the relaxation's first steps, and DFT finished it. No distortion of lower symmetry was looked for, except any that an order of spins or orbitals brings, so the crystal may be unstable against one.", "The hull is built from a list of measured and predicted phases of these elements, in the same method. Most of those were relaxed by a learned potential and then loosely by DFT, which in a few left the potential's cell as it was.", "A label such as Mg1 counts that element's sites, in the structure's order.", "The formation energy is relative to hcp Mg, hcp Zn and O₂ molecules.", "Our list of phases has no other structure of this formula, so none was compared.", "The gap in r²SCAN is typically 20 to 30% too narrow, by our tests."], "caution": "Some of these results are doubtful; see the notes after them.", "structure": {"cell": {"a": 5.952, "c": 8.418}, "sites": [["Mg", "1a", 0, 0, 0], ["Mg", "1b", 0, 0, 0.5], ["Mg", "1c", 0.5, 0.5, 0], ["Mg", "2e", 0, 0.5, 0.5], ["Mg", "2f", 0, 0.5, 0], ["Mg", "8r", 0.25, 0.25, 0.2501], ["Zn", "1d", 0.5, 0.5, 0.5], ["O", "2g", 0, 0, 0.2497], ["O", "2h", 0.5, 0.5, 0.2471], ["O", "4i", 0, 0.5, 0.2504], ["O", "4j", 0.2499, 0.2499, 0], ["O", "4k", 0.2473, 0.2473, 0.5]], "relaxed_in": "r²SCAN", "before_relaxation": {"source": "a guess, made by putting other elements into another crystal's structure, and relaxing or resizing it with learned potentials", "space_group": "P4/mmm", "cell": {"a": 5.948, "c": 8.414}, "sites": [["Mg", "1a", 0, 0, 0], ["Mg", "1b", 0, 0, 0.5], ["Mg", "1c", 0.5, 0.5, 0], ["Mg", "2e", 0, 0.5, 0.5], ["Mg", "2f", 0, 0.5, 0], ["Mg", "8r", 0.25, 0.25, 0.2503], ["Zn", "1d", 0.5, 0.5, 0.5], ["O", "2g", 0, 0, 0.2497], ["O", "2h", 0.5, 0.5, 0.2472], ["O", "4i", 0, 0.5, 0.2506], ["O", "4j", 0.2499, 0.2499, 0], ["O", "4k", 0.2476, 0.2476, 0.5]]}}, "values": {"formation_energy_eV_per_atom": -2.884, "energy_above_hull_meV_per_atom": 6, "cohesive_energy_eV_per_atom": 5.15, "band_gap_eV": 5.03, "density_g_per_cm3": 3.82, "volume_Å3_per_atom": 9.32, "magnetic_order": "none", "dimensions_of_bonding": 3, "is_polar": false, "nearest_neighbours_Å": {"Mg–O": 2.08, "Zn–O": 2.13}, "neighbours": {"Mg1, Mg2, Mg3, Mg4, Mg5 and Mg6": "6 O at 2.08 to 2.11 Å [MgO₆ octahedron]", "Zn": "6 O at 2.13 Å [ZnO₆ octahedron]", "O1, O3 and O4": "6 Mg at 2.10 to 2.11 Å", "O2 and O5": "5 Mg at 2.08 to 2.10 Å and 1 Zn at 2.13 Å"}, "shortest_distances_of_other_pairs_Å": {"Mg–Zn": 2.98, "Mg–Mg": 2.98}, "lowest_mixture_of_other_formulas": [{"formula": "MgO", "space_group": "Fm-3m", "share_of_atoms": 0.938, "formation_energy_eV_per_atom": -2.973, "structure_is_from": "the Materials Project"}, {"formula": "ZnO", "space_group": "P6_3mc", "share_of_atoms": 0.062, "formation_energy_eV_per_atom": -1.636, "structure_is_from": "the Materials Project"}], "energy_above_that_mixture_meV_per_atom": 6}, "notes_on_the_results": {"notes": ["Through its 6 O, each Mg shares edges with 10 to 12 Mg and 0 to 2 Zn, and corners with 2 to 6 Mg (Mg–O–Mg 179 to 180°) and 0 to 4 Zn. Through its 6 O, Zn shares edges with 12 Mg, and corners with 6 Mg.", "The relaxed crystal is itself among the listed phases, one built by analogy with a form of Mg₃₀CdZnO₃₂.", "No moments survive from a start with parallel spins.", "Whether the band gap is direct is left open, since the calculated cell is nearly 16 copies of a smaller one, whose bands it folds together."]}, "run_times": {"relaxation_and_ground_state": ["The learned potential PET-MAD, first guess at the structure, which DFT may not use (32 atoms): 11 s on 4 vCPUs (AMD EPYC).", "r²SCAN single point, 2 runs (32 atoms): 16 s (36 k-points, spin-polarised) and 20 s (150 k-points) on 4 vCPUs (AMD EPYC).", "r²SCAN relaxation (32 atoms, 36 k-points, 5 steps): 8 s on 16 vCPUs (AMD EPYC).", "r²SCAN single point with band energies, 2 runs (32 atoms, 36 k-points): 8 s (bands at 65 k-points) and 8 s (bands at 19 k-points) on 16 vCPUs (AMD EPYC).", "Together these used 9.5 vCPU-minutes."]}}